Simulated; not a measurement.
{"formula": "BaCo3O6", "space_group": "C2/m", "property": "effective masses", "method": {"name": "r²SCAN+U without spin–orbit coupling or phonons, as the bare bands' conductivity masses, averaged over each edge's carriers at 300 K", "program": "The DFT code and BoltzTraP2 26.3.1"}, "notes": ["A carrier's mass is the harmonic mean over directions.", "The distance to the next band is the least at one k-point, among the states within 0.1 eV of the edge.", "The moments are held in their order, which a real crystal may have lost at 300 K. Another order, even of nearly the same energy, can halve or double a heavy mass.", "Values are capped at 50 mₑ. A heavier mass is only rough, and the interpolation's noise can make it far too light.", "These masses can depend strongly on the U, and with the same U two codes differed by a quarter in one of our tests. Real carriers in such a crystal may hop as small polarons, which are left out.", "The remaining notes are on the crystal's structure and ground state.", "In our tests on oxides, the gap in r²SCAN with a U missed measured ones by 0.5 eV on average, and was about as often too wide as too narrow.", "r²SCAN+U can choose the wrong magnetic order, or give one to a crystal that really has none."], "caution": "Some of these results are doubtful; see the notes after them.", "structure": {"cell": {"a": 4.897, "b": 8.451, "c": 6.326, "beta": 103.55}, "sites": [["Ba", "2a", 0, 0, 0], ["Co", "2d", 0, 0.5, 0.5], ["Co", "4h", 0, 0.1674, 0.5], ["O", "4i", 0.2199, 0, 0.6576], ["O", "8j", 0.2128, 0.3347, 0.6595]], "relaxed_in": "r²SCAN+U (U = 2.3 eV on Co)", "starting_structure": "a guess, made by putting other elements into another crystal's structure, and relaxing or resizing it with learned potentials"}, "values": {"electron_mass_mₑ": 40, "electron_masses_by_direction_mₑ": {"at 2° from the normal to the ab plane": 23, "at 2° from a": 39, "along b": "over 50"}, "electron_density_of_states_mass_mₑ": 14, "effective_density_of_conduction_states_at_300_K_per_cm3": 1.4e+21, "distance_to_the_next_conduction_band_of_its_spin_eV": 0.18, "hole_mass_mₑ": 4.7, "hole_masses_by_direction_mₑ": {"along b": 3.2, "at 17° from c": 4.0, "at 17° from the normal to the bc plane": 14}, "hole_density_of_states_mass_mₑ": 6.9, "effective_density_of_valence_states_at_300_K_per_cm3": 4.5e+20, "distance_to_the_next_valence_band_of_its_spin_eV": 0.05}, "ground_state": {"method": "r²SCAN+U", "program": "dft", "energy_above_hull_meV_per_atom": 0, "magnetic_order": "antiferromagnetic"}, "notes_on_the_results": {"notes": ["Electrons: 23.2 mₑ at 2° from the normal to the ab plane, 39.0 at 2° from a and 140 along b, with a harmonic mean of 39.6. Their density-of-states mass, with all bands and valleys, is 14.4 mₑ. At the edge's own wavevector, the next band of its spin lies 0.24 eV higher. Among the states within 0.1 eV of the edge, that vertical distance falls to about 0.18 eV.", "The magnetic cell is twice as large as the crystal's primitive cell. That folds the bands, so the next band can be the same one, brought from another wavevector."], "on_the_method": {"known_error": "We have no test on magnets or on bands as narrow as its electrons' and holes', whose masses depend strongly on the functional and the U, and whose real carriers often hop as small polarons."}}, "run_times": {"this_property": ["r²SCAN+U single point with band energies, 6 runs (20 atoms, 144 k-points, spin-polarised): from 13 s (bands at 1 k-point) to 69 s (bands at 320 k-points) on 16 vCPUs (AMD EPYC), summing to 4.1 min.", "BoltzTraP2, band interpolation and Boltzmann transport (20 atoms, 22 bands, 327 irreducible k-points): 9 s on 4 vCPUs (Intel Xeon).", "Together these used 66 vCPU-minutes."]}}